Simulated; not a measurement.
{"subject": "A step of wet etching: the Si–O bond of Si(OH)₃–OB(OH)₃⁻, attacked in water by F⁻, with 3 further water molecules", "context": "The cluster is a free molecule that stands for one site of borosilicate glass, with no lattice to hold it. The etchant is met in ammonium fluoride and buffered HF. Clusters and etchants are crossed systematically, so this needn't be a workable etch, and one step's rate isn't a film's etch rate.", "cluster_smiles": "O[B-](O)(O)[O:2][Si:1](O)(O)O", "etchant_smiles": "[F-:3]", "numbered_atoms": "1 is the centre, 2 leaves it, and 3 or an atom like it attacks. Protons on N, O, S and halogens are free to move, so the names are of the starting forms.", "total_charge": -2, "method": {"search": "A learned potential (OrbMol-v2), with a correction for the solvent that we fitted to DFT, searched at random for the complexes, intermediates and saddles, with protons passing directly or by way of the other molecules. It kept only paths on which the named etchant breaks the named bond, though a water may bind the centre too, and which leave the cluster's other bonds whole. So an attack by another of the molecules, on another bond or on a capping group may be faster. Most of that search ran on a quicker network that we taught to copy the potential, which then refined the lowest. All structures are closed shells, so no path by way of radicals, or of the solid's own electrons and holes, was searched.", "structures_and_vibrations": "B3LYP-D4 in PySCF, in a C-PCM continuum of water with SMD's radii (but at least 2 Å for metals), then converged the lowest candidates, followed each saddle downhill to both its ends by relaxations in short steps, and gave the vibrations, by differences of its forces. Its basis is def2-SVP on H to F, and def2-TZVP on heavier atoms without the main groups' f functions, with diffuse functions on N, chalcogens and halogens. Every structure, vibration and energy here is from DFT or beyond. ", "energies": "Final energies are single points by PySCF, in the def2-TZVPD basis with density fitting, in SMD's continuum of water at 25 °C, with SMD18's radii for Br and I and at least 2 Å for each metal. Elements past Kr have def2's scalar-relativistic core potentials, and there is no other relativity, no spin–orbit coupling and no counterpoise correction. The second continuum is C-PCM, with 1.2 times the van der Waals radii (1.32 Å for H, and at least 2.4 Å for metals) and no surface tensions. The values in a vacuum are on the same structures. There most ions with two or more negative charges don't bind their last electrons, which only the basis holds in. CCSD(T) is a composite estimate of its basis limit in a vacuum, with ωB97M-V's solvation energy added: Hartree–Fock in quadruple zeta, MP2's correlation extrapolated from triple and quadruple zeta (both by PySCF), and Psi4's DLPNO-CCSD(T) less its local MP2 in triple zeta, with its normal cut-offs, but for a tight one on pairs and looser ones on triples. The bases are jun-cc-pV(n+d)Z for H, B to F and Al to Cl, cc-pwCVnZ for the d block, and aug-cc-pwCVnZ less its highest diffuse shell for the heavier p block, with core potentials from Cu on. The d block's outer cores and the heavier p block's d shells are correlated, and other cores are frozen. On 14 small reactions of ours, the local approximation was 0.014 eV (0.6% of their mean size) from canonical CCSD(T) on average, and at most 0.04 eV (3%), and bound every complex a little too weakly.", "charges_and_bond_orders": "Charges, Wiberg's bond orders (both in intrinsic atomic orbitals) and frontier levels are ωB97M-V's in SMD. Atoms are numbered by their lines in that point's own structure, and angles are in degrees.", "free_energies": "A free energy adds to each method's energy the zero-point and thermal terms of a rigid rotor and harmonic oscillator, with Grimme's free-rotor entropy for soft modes, at 1 mol/L. Each state is the lowest arrangement that was found for it, with no symmetry number or entropy of conformers, so values are for one bond. Changes of conformer and of hydrogen bonds, the moves of protons away from an intermediate's centre or within the reactants' and products' complexes, and a metal's uptake of water are all taken to be fast.", "barriers_and_rates": "The barrier is the largest rise in free energy along the path, from the separate reactants, their complex, or any intermediate that is reached before that rise's top. B3LYP-D4, with estimated thermal terms, judges which minima off the path are so reached. But where such a minimum seemed deep enough to raise the barrier, and its way in lay within about 30 kJ/mol of that top, ωB97M-V at 25 °C settles it for all methods. Every method's barrier is along the path that is lowest by ωB97M-V, which needn't be its own lowest. Rates are Eyring's, with no tunnelling or recrossing. The continuum is that of pure water at 25 °C at every temperature, which is a rough stand-in for a hot or concentrated bath, and its own entropy is counted in the energy. Bringing molecules together costs a gas's entropy here, so a barrier from the separate reactants probably grows too fast with temperature, by roughly 15 kJ/mol in 100 K, and these rates give no reliable activation energy."}, "known_errors": "These calculations missed their check against measurements, in every method. On 31 measured rates of molecules in water, ωB97M-V's barriers are 13 kJ/mol (17%) off on average, which is over a hundredfold in rate. It orders 49 of 53 clearly different pairs of molecules' rates rightly, but its differences are about as far off as the measured ones are large. Against 19 etch rates of Si, Ge and their compounds, each taken as one site's barrier, it's 27 kJ/mol (30%) off, and orders only 16 of 21 clear pairs rightly, so it doesn't predict selectivities. Its 22 activation energies are 30 kJ/mol (51%) too low on average. No molecule tested an oxidation, fluoride's attack on Si, or any bond of Si or Ge but Si–O, and nothing tested HfO₂, ZrO₂, a low-k film or any III–V compound but AlN. For Si–O bonds, ωB97M-V's barriers are 13 kJ/mol (19%) too high on average for four methylsiloxanes with H₃O⁺ and OH⁻, but 30 (30%) too low against six etch rates of silica. In our own tests, three new searches in place of the one, with an earlier and less thorough way of following them up, moved 102 barriers by 4 kJ/mol (6%) on average, 13 of them by over 10, and by at most 26. Converging and vibrating the structures again in a triple-zeta basis on every atom moved 21 smaller cases' barriers by 1.2 kJ/mol (1.4%) on average, and by at most 4. The forces leave out the grid's response. Adding it, on a finer grid, moved 34 structures' free energies by 0.3 kJ/mol on average (0.4% of a typical barrier), and by at most 3.", "separate_reactants": {"about": "The zero of every level is the cluster alone at 1 mol/L, and the etchant together with its waters at 1 mol/L, each in the continuum.", "cluster": {"centre": "Si6", "centre's_charge": 1.94, "centre's_neighbours": [{"atoms": "Si6–O5", "group": "O(B), which leaves", "length_ang": 1.614, "bond_order": 0.78, "charge": -0.95, "hydrogen_bonds_accepted": 0}, {"atoms": "Si6–O7", "group": "OH", "length_ang": 1.648, "bond_order": 0.73, "charge": -0.95, "hydrogen_bonds_accepted": 0, "angle_from_the_leaving_atom": 108}, {"atoms": "Si6–O8", "group": "OH", "length_ang": 1.643, "bond_order": 0.74, "charge": -0.92, "hydrogen_bonds_accepted": 0, "angle_from_the_leaving_atom": 112}, {"atoms": "Si6–O9", "group": "OH", "length_ang": 1.647, "bond_order": 0.72, "charge": -0.92, "hydrogen_bonds_accepted": 0, "angle_from_the_leaving_atom": 114}], "highest_filled_eV": -10.25, "lowest_empty_eV": 0.654}, "etchant_with_its_waters": {"molecules": "F⁻ + 3 H₂O", "highest_filled_eV": -11.043, "imaginary_modes_counted_as_real_per_cm": ["44i"]}}, "mechanism": "associative: the centre takes a new group, and the bond breaks afterwards", "lowest_path_found": [{"point": "the reactants' complex", "molecules": "BSiH₆O₇⁻ + F⁻ + 3 H₂O", "free_energy_at_25_C_kJ_per_mol": {"ωB97M-V": 20.3, "PBE0-D3(BJ)": 18.4, "r²SCAN-D4": 9.6, "LC-ωPBE-D3(BJ)": 26.7, "ωB97M-V in C-PCM": 11.6}, "energy_without_thermal_terms_by_ωB97M-V_kJ_per_mol": -66.1, "centre": "Si6", "centre's_charge": 1.91, "centre's_neighbours": [{"atoms": "Si6–O5", "group": "O(B), which leaves", "length_ang": 1.626, "bond_order": 0.74, "charge": -0.92, "hydrogen_bonds_accepted": 1}, {"atoms": "Si6–O7", "group": "OH", "length_ang": 1.637, "bond_order": 0.76, "charge": -0.94, "hydrogen_bonds_accepted": 0, "angle_from_the_leaving_atom": 113}, {"atoms": "Si6–O8", "group": "OH", "length_ang": 1.633, "bond_order": 0.77, "charge": -0.96, "hydrogen_bonds_accepted": 0, "angle_from_the_leaving_atom": 110}, {"atoms": "Si6–O9", "group": "OH", "length_ang": 1.654, "bond_order": 0.71, "charge": -0.94, "hydrogen_bonds_accepted": 0, "angle_from_the_leaving_atom": 110}]}, {"point": "saddle 1", "what": "Between the two ends of its descents, Si6–F10 forms.", "unstable_mode_per_cm": "161i", "that_mode_mostly_changes": ["Si6–F10"], "free_energy_at_25_C_kJ_per_mol": {"ωB97M-V": 56.6, "PBE0-D3(BJ)": 67.6, "r²SCAN-D4": 53.8, "LC-ωPBE-D3(BJ)": 68.7, "ωB97M-V in C-PCM": 54.1}, "energy_without_thermal_terms_by_ωB97M-V_kJ_per_mol": -30.3, "centre": "Si6", "centre's_charge": 1.89, "centre's_neighbours": [{"atoms": "Si6–O5", "group": "O(B), which leaves", "length_ang": 1.616, "bond_order": 0.76, "charge": -0.92, "hydrogen_bonds_accepted": 0}, {"atoms": "Si6–O7", "group": "OH", "length_ang": 1.678, "bond_order": 0.68, "charge": -0.9, "hydrogen_bonds_accepted": 1, "angle_from_the_leaving_atom": 119}, {"atoms": "Si6–O8", "group": "OH", "length_ang": 1.708, "bond_order": 0.61, "charge": -0.91, "hydrogen_bonds_accepted": 1, "angle_from_the_leaving_atom": 97}, {"atoms": "Si6–O9", "group": "OH", "length_ang": 1.666, "bond_order": 0.72, "charge": -0.92, "hydrogen_bonds_accepted": 0, "angle_from_the_leaving_atom": 119}, {"atoms": "Si6–F10", "group": "F", "length_ang": 2.102, "bond_order": 0.26, "charge": -0.68, "hydrogen_bonds_accepted": 2, "angle_from_the_leaving_atom": 87}]}, {"point": "intermediate 1", "what": "an adduct", "molecules": "BSiH₆O₇F²⁻ + 3 H₂O", "free_energy_at_25_C_kJ_per_mol": {"ωB97M-V": 51.1, "PBE0-D3(BJ)": 62.1, "r²SCAN-D4": 48.4, "LC-ωPBE-D3(BJ)": 63.1, "ωB97M-V in C-PCM": 49.8}, "energy_without_thermal_terms_by_ωB97M-V_kJ_per_mol": -35.4, "centre": "Si6", "centre's_charge": 1.88, "centre's_neighbours": [{"atoms": "Si6–O5", "group": "O(B), which leaves", "length_ang": 1.63, "bond_order": 0.73, "charge": -0.92, "hydrogen_bonds_accepted": 0}, {"atoms": "Si6–O7", "group": "OH", "length_ang": 1.693, "bond_order": 0.66, "charge": -0.9, "hydrogen_bonds_accepted": 1, "angle_from_the_leaving_atom": 119}, {"atoms": "Si6–O8", "group": "OH", "length_ang": 1.738, "bond_order": 0.57, "charge": -0.92, "hydrogen_bonds_accepted": 1, "angle_from_the_leaving_atom": 93}, {"atoms": "Si6–O9", "group": "OH", "length_ang": 1.681, "bond_order": 0.7, "charge": -0.92, "hydrogen_bonds_accepted": 0, "angle_from_the_leaving_atom": 120}, {"atoms": "Si6–F10", "group": "F", "length_ang": 1.884, "bond_order": 0.37, "charge": -0.65, "hydrogen_bonds_accepted": 2, "angle_from_the_leaving_atom": 90}]}, {"point": "saddle 2", "what": "Between the two ends of its descents, H23 moves from O12 to O5.", "unstable_mode_per_cm": "368i", "that_mode_mostly_changes": ["O12–H23", "O5–H23"], "free_energy_at_25_C_kJ_per_mol": {"ωB97M-V": 71.5, "PBE0-D3(BJ)": 69.8, "r²SCAN-D4": 57.2, "LC-ωPBE-D3(BJ)": 78.2, "ωB97M-V in C-PCM": 61.0}, "energy_without_thermal_terms_by_ωB97M-V_kJ_per_mol": -7.5, "note": "By ωB97M-V, with the thermal terms, it lies under a neighbouring minimum, and so is no barrier from that side.", "centre": "Si6", "centre's_charge": 1.9, "centre's_neighbours": [{"atoms": "Si6–O5", "group": "OH(B), which leaves", "length_ang": 1.862, "bond_order": 0.44, "charge": -0.81, "hydrogen_bonds_accepted": 0}, {"atoms": "Si6–O7", "group": "OH", "length_ang": 1.675, "bond_order": 0.71, "charge": -0.95, "hydrogen_bonds_accepted": 0, "angle_from_the_leaving_atom": 89}, {"atoms": "Si6–O8", "group": "OH", "length_ang": 1.679, "bond_order": 0.69, "charge": -0.95, "hydrogen_bonds_accepted": 0, "angle_from_the_leaving_atom": 91}, {"atoms": "Si6–O9", "group": "OH", "length_ang": 1.678, "bond_order": 0.69, "charge": -0.95, "hydrogen_bonds_accepted": 0, "angle_from_the_leaving_atom": 91}, {"atoms": "Si6–F10", "group": "F", "length_ang": 1.717, "bond_order": 0.48, "charge": -0.67, "hydrogen_bonds_accepted": 0, "angle_from_the_leaving_atom": 178}], "other_changing_bonds": [{"atoms": "O5–H23", "length_ang": 1.123, "bond_order": 0.5}, {"atoms": "O12–H23", "length_ang": 1.315, "bond_order": 0.34}]}, {"point": "intermediate 2", "what": "an adduct", "molecules": "BSiH₇O₇F⁻ + OH⁻ + 2 H₂O", "free_energy_at_25_C_kJ_per_mol": {"ωB97M-V": 75.3, "PBE0-D3(BJ)": 74.2, "r²SCAN-D4": 62.7, "LC-ωPBE-D3(BJ)": 83.0, "ωB97M-V in C-PCM": 63.8}, "energy_without_thermal_terms_by_ωB97M-V_kJ_per_mol": -7.9, "centre": "Si6", "centre's_charge": 1.91, "centre's_neighbours": [{"atoms": "Si6–O5", "group": "OH(B), which leaves", "length_ang": 1.903, "bond_order": 0.41, "charge": -0.78, "hydrogen_bonds_accepted": 0}, {"atoms": "Si6–O7", "group": "OH", "length_ang": 1.667, "bond_order": 0.73, "charge": -0.96, "hydrogen_bonds_accepted": 0, "angle_from_the_leaving_atom": 88}, {"atoms": "Si6–O8", "group": "OH", "length_ang": 1.675, "bond_order": 0.7, "charge": -0.95, "hydrogen_bonds_accepted": 0, "angle_from_the_leaving_atom": 89}, {"atoms": "Si6–O9", "group": "OH", "length_ang": 1.672, "bond_order": 0.7, "charge": -0.95, "hydrogen_bonds_accepted": 0, "angle_from_the_leaving_atom": 90}, {"atoms": "Si6–F10", "group": "F", "length_ang": 1.706, "bond_order": 0.49, "charge": -0.67, "hydrogen_bonds_accepted": 0, "angle_from_the_leaving_atom": 178}]}, {"point": "saddle 3", "what": "Between the two ends of its descents, Si6–O5 breaks.", "unstable_mode_per_cm": "132i", "that_mode_mostly_changes": ["O5–Si6"], "free_energy_at_25_C_kJ_per_mol": {"ωB97M-V": 81.0, "PBE0-D3(BJ)": 82.4, "r²SCAN-D4": 69.1, "LC-ωPBE-D3(BJ)": 91.3, "ωB97M-V in C-PCM": 73.9}, "energy_without_thermal_terms_by_ωB97M-V_kJ_per_mol": -4.8, "centre": "Si6", "centre's_charge": 1.92, "centre's_neighbours": [{"atoms": "Si6–O5", "group": "OH(B), which leaves", "length_ang": 2.189, "bond_order": 0.26, "charge": -0.78, "hydrogen_bonds_accepted": 0}, {"atoms": "Si6–O7", "group": "OH", "length_ang": 1.638, "bond_order": 0.77, "charge": -0.96, "hydrogen_bonds_accepted": 0, "angle_from_the_leaving_atom": 86}, {"atoms": "Si6–O8", "group": "OH", "length_ang": 1.663, "bond_order": 0.71, "charge": -0.93, "hydrogen_bonds_accepted": 0, "angle_from_the_leaving_atom": 82}, {"atoms": "Si6–O9", "group": "OH", "length_ang": 1.647, "bond_order": 0.74, "charge": -0.94, "hydrogen_bonds_accepted": 0, "angle_from_the_leaving_atom": 87}, {"atoms": "Si6–F10", "group": "F", "length_ang": 1.667, "bond_order": 0.53, "charge": -0.64, "hydrogen_bonds_accepted": 0, "angle_from_the_leaving_atom": 176}]}, {"point": "the products' complex", "molecules": "BH₄O₄⁻ + SiH₂O₃F⁻ + 3 H₂O", "free_energy_at_25_C_kJ_per_mol": {"ωB97M-V": 39.8, "PBE0-D3(BJ)": 35.1, "r²SCAN-D4": 28.0, "LC-ωPBE-D3(BJ)": 48.2, "ωB97M-V in C-PCM": 33.7}, "energy_without_thermal_terms_by_ωB97M-V_kJ_per_mol": -37.6, "centre": "Si6", "centre's_charge": 1.91, "centre's_neighbours": [{"atoms": "Si6–O5", "group": "OH(B), which leaves", "length_ang": 4.16, "bond_order": 0, "charge": -0.76, "hydrogen_bonds_accepted": 2}, {"atoms": "Si6–O7", "group": "OH", "length_ang": 1.645, "bond_order": 0.73, "charge": -0.97, "hydrogen_bonds_accepted": 0}, {"atoms": "Si6–O8", "group": "O", "length_ang": 1.581, "bond_order": 0.98, "charge": -1.11, "hydrogen_bonds_accepted": 2}, {"atoms": "Si6–O9", "group": "OH", "length_ang": 1.646, "bond_order": 0.73, "charge": -0.97, "hydrogen_bonds_accepted": 0}, {"atoms": "Si6–F10", "group": "F", "length_ang": 1.636, "bond_order": 0.58, "charge": -0.61, "hydrogen_bonds_accepted": 0}]}], "barrier": {"at_25_C_kJ_per_mol": {"ωB97M-V": 81.0, "PBE0-D3(BJ)": 82.4, "r²SCAN-D4": 69.1, "LC-ωPBE-D3(BJ)": 91.3, "ωB97M-V in C-PCM": 73.9}, "range_over_the_methods_kJ_per_mol": 22.2, "that_range_as_percent_of_ωB97M-V's_barrier": 27, "by_ωB97M-V_it_runs": "from the separate reactants to saddle 3", "its_parts_by_ωB97M-V_kJ_per_mol": {"energy_in_a_vacuum": 196.6, "the_continuum": -201.4, "zero_point_energy": 18.1, "thermal_enthalpy": -9.4, "minus_T_times_entropy": 77.1}, "the_same_rise_by_the_structures'_B3LYP-D4_kJ_per_mol": 92.0}, "rates": [{"celsius": 25, "barrier_by_ωB97M-V_kJ_per_mol": 81.0, "log10_of_the_rate_per_second_with_1_mol_per_L_of_etchant": {"ωB97M-V": -1.4, "PBE0-D3(BJ)": -1.6, "r²SCAN-D4": 0.7, "LC-ωPBE-D3(BJ)": -3.2, "ωB97M-V in C-PCM": -0.2}, "log10_of_the_dilute_rate_constant_from_the_separate_reactants_by_ωB97M-V_L_per_mol_s": -1.4}, {"celsius": 80, "barrier_by_ωB97M-V_kJ_per_mol": 94.3, "log10_of_the_rate_per_second_with_1_mol_per_L_of_etchant": {"ωB97M-V": -1.1, "PBE0-D3(BJ)": -1.3, "r²SCAN-D4": 0.7, "LC-ωPBE-D3(BJ)": -2.6, "ωB97M-V in C-PCM": 0.0}}], "another_path": {"mechanism": "associative: the centre takes a new group, and the bond breaks afterwards", "points": ["the reactants' complex", "saddle 1", "intermediate 1", {"point": "saddle 4", "what": "Between the two ends of its descents, Si6–O5 breaks, H18 moves from O8 to O12 and H23 moves from O12 to O5.", "unstable_mode_per_cm": "134i", "that_mode_mostly_changes": ["O5–Si6"], "free_energy_at_25_C_kJ_per_mol": {"ωB97M-V": 84.5, "PBE0-D3(BJ)": 85.4, "r²SCAN-D4": 72.5, "LC-ωPBE-D3(BJ)": 93.5, "ωB97M-V in C-PCM": 75.3}, "energy_without_thermal_terms_by_ωB97M-V_kJ_per_mol": 6.7, "centre": "Si6", "centre's_charge": 1.92, "centre's_neighbours": [{"atoms": "Si6–O5", "group": "OH(B), which leaves", "length_ang": 2.192, "bond_order": 0.24, "charge": -0.76, "hydrogen_bonds_accepted": 1}, {"atoms": "Si6–O7", "group": "OH", "length_ang": 1.648, "bond_order": 0.74, "charge": -0.95, "hydrogen_bonds_accepted": 0, "angle_from_the_leaving_atom": 87}, {"atoms": "Si6–O8", "group": "OH", "length_ang": 1.646, "bond_order": 0.76, "charge": -0.96, "hydrogen_bonds_accepted": 0, "angle_from_the_leaving_atom": 83}, {"atoms": "Si6–O9", "group": "OH", "length_ang": 1.656, "bond_order": 0.72, "charge": -0.94, "hydrogen_bonds_accepted": 0, "angle_from_the_leaving_atom": 83}, {"atoms": "Si6–F10", "group": "F", "length_ang": 1.668, "bond_order": 0.53, "charge": -0.64, "hydrogen_bonds_accepted": 0, "angle_from_the_leaving_atom": 176}], "other_imaginary_modes_counted_as_real_per_cm": ["52i"]}, "the products' complex"], "barrier_at_25_C_kJ_per_mol": {"ωB97M-V": 84.5, "PBE0-D3(BJ)": 85.4, "r²SCAN-D4": 72.5, "LC-ωPBE-D3(BJ)": 93.5, "ωB97M-V in C-PCM": 75.3}}, "net_reaction": {"about": "That bond's reaction with the neutral reagent, between separate molecules in the continuum with no explicit water, each at 1 mol/L but for water, which is pure. Against eight measured equilibria, ωB97M-V's net reactions are 28 kJ/mol (109%) too favourable for the four in which HF replaces a borate's OH, and 6 (47%) off on average for the rest. Against the NBS tables (Wagman et al., J. Phys. Chem. Ref. Data 11, Suppl. 2, 1982), ωB97M-V in SMD hydrates a lone HF 14 kJ/mol (43%) too weakly, and a water 4 kJ/mol (16%) too strongly, which by itself makes the side with HF too high.", "smiles": "F + O[B-](O)(O)O[Si](O)(O)O >> O[B-](O)(O)O + O[Si](O)(O)F", "free_energy_at_25_C_kJ_per_mol": {"ωB97M-V": -22.9, "PBE0-D3(BJ)": -22.2, "r²SCAN-D4": -24.3, "LC-ωPBE-D3(BJ)": -22.4, "CCSD(T)": -24.1, "ωB97M-V in C-PCM": -12.1}, "energy_without_thermal_terms_by_ωB97M-V_kJ_per_mol": -8.0}, "other_saddles_or_held_points": {"about": "These are the structures' own B3LYP-D4 energies, with no thermal terms, above the reactants' complex. None is on the paths above.", "list": [{"between": ["intermediate 2", "an adduct"], "is_a_saddle": true, "energy_kJ_per_mol": 94.1, "changing_bonds_ang": ["O–H 1.28", "O–H 1.15"]}, {"between": ["intermediate 1", "an adduct"], "is_a_saddle": true, "energy_kJ_per_mol": 94.7, "changing_bonds_ang": ["O–H 1.28", "O–H 1.15", "O–H 1.80"]}, {"between": ["the products' complex", "an adduct"], "is_a_saddle": true, "energy_kJ_per_mol": 98.9, "changing_bonds_ang": ["O–Si 2.25"]}]}, "starts_in_the_search": 9615, "doubts": ["With a charge of -2, the continuum's errors are likely to be much larger than usual."], "series": ["Si(OH)₃ bound to a glass's dopant through O, in which what changes is the group that leaves", "Si(OH)₃–OB(OH)₃⁻ with each etchant"], "structures_ang": {"the separate cluster": ["O 0.660 1.248 1.490", "B -0.306 0.171 1.247", "O -1.545 0.783 0.691", "O -0.539 -0.553 2.501", "O 0.184 -0.794 0.209", "Si 0.475 -0.448 -1.340", "O -0.612 0.690 -1.827", "O 0.408 -1.780 -2.300", "O 2.016 0.052 -1.638", "H 1.458 0.896 1.908", "H -1.823 1.538 1.226", "H -1.114 -1.315 2.348", "H -1.157 0.959 -1.045", "H -0.431 -2.262 -2.340", "H 2.328 0.815 -1.130"], "the reactants' complex": ["O -0.415 -1.489 -1.465", "B -0.688 -1.305 -0.028", "O 0.291 -2.053 0.814", "O -2.028 -1.803 0.279", "O -0.609 0.160 0.237", "Si 0.619 1.090 0.757", "O 0.681 1.197 2.390", "O 0.430 2.620 0.220", "O 2.055 0.448 0.242", "F 0.312 2.597 -2.334", "O 0.119 -1.282 3.391", "O 1.493 0.237 -2.444", "O -2.048 1.496 -1.814", "H -0.351 -2.428 -1.689", "H 1.196 -1.785 0.591", "H -2.223 -1.695 1.220", "H 0.476 0.356 2.872", "H 0.396 2.700 -0.785", "H 2.067 0.323 -0.740", "H 0.135 -1.665 2.471", "H -0.801 -1.367 3.685", "H 1.043 1.123 -2.489", "H 0.784 -0.404 -2.194", "H -1.231 1.962 -2.123", "H -1.702 0.967 -1.065"], "saddle 1": ["O -0.324 -1.778 1.038", "B 0.720 -1.209 0.186", "O 0.611 -1.779 -1.195", "O 2.039 -1.554 0.789", "O 0.618 0.246 0.039", "Si -0.517 1.386 0.185", "O -2.127 0.954 -0.005", "O -0.323 2.062 -1.371", "O -0.175 2.779 1.033", "F -0.851 0.648 2.125", "O -2.060 -1.246 -1.863", "O 1.617 0.020 3.103", "O 0.893 0.244 -3.107", "H -0.637 -1.072 1.635", "H 0.851 -2.716 -1.212", "H 2.756 -1.179 0.256", "H -2.497 0.595 0.816", "H -0.930 2.778 -1.602", "H -0.270 2.641 1.987", "H -2.197 -0.485 -1.263", "H -1.130 -1.513 -1.677", "H 0.718 0.314 2.832", "H 1.890 -0.546 2.346", "H 0.455 0.943 -2.570", "H 0.872 -0.533 -2.505"], "intermediate 1": ["O -0.317 -1.819 1.025", "B 0.725 -1.221 0.183", "O 0.626 -1.794 -1.200", "O 2.046 -1.562 0.793", "O 0.610 0.225 0.040", "Si -0.541 1.359 0.262", "O -2.162 0.962 -0.025", "O -0.336 2.023 -1.331", "O -0.166 2.822 1.001", "F -0.831 0.714 2.009", "O -2.048 -1.239 -1.861", "O 1.637 -0.016 3.103", "O 0.876 0.270 -3.081", "H -0.634 -1.141 1.645", "H 0.863 -2.732 -1.212", "H 2.761 -1.168 0.273", "H -2.599 0.603 0.760", "H -0.933 2.750 -1.552", "H -0.240 2.777 1.965", "H -2.177 -0.469 -1.269", "H -1.119 -1.512 -1.677", "H 0.762 0.324 2.829", "H 1.895 -0.581 2.337", "H 0.431 0.947 -2.517", "H 0.872 -0.523 -2.500"], "saddle 2": ["O -1.872 0.524 -0.570", "B -0.766 -0.333 -1.085", "O -0.694 -0.167 -2.552", "O -0.938 -1.746 -0.785", "O 0.466 0.203 -0.432", "Si 1.200 1.909 -0.564", "O 2.456 1.422 0.433", "O 1.281 1.767 -2.234", "O -0.189 2.601 0.072", "F 1.935 3.458 -0.661", "O -2.197 0.059 2.144", "O 1.772 -1.146 1.111", "O -0.443 -2.110 2.076", "H -2.681 0.414 -1.088", "H -0.313 -0.960 -2.955", "H -0.893 -1.926 0.171", "H 2.390 0.498 0.768", "H 0.710 1.033 -2.550", "H -0.946 1.983 0.013", "H -1.606 -0.719 2.244", "H -2.137 0.261 1.181", "H 2.279 -1.814 0.626", "H 1.029 -0.498 0.241", "H -0.322 -2.908 2.610", "H 0.481 -1.808 1.785"], "intermediate 2": ["O -1.882 0.531 -0.573", "B -0.802 -0.349 -1.097", "O -0.725 -0.173 -2.557", "O -0.980 -1.755 -0.788", "O 0.448 0.178 -0.447", "Si 1.217 1.916 -0.558", "O 2.445 1.386 0.437", "O 1.283 1.762 -2.224", "O -0.178 2.588 0.075", "F 1.960 3.449 -0.646", "O -2.192 0.047 2.147", "O 1.825 -1.128 1.192", "O -0.414 -2.089 2.026", "H -2.687 0.466 -1.104", "H -0.337 -0.960 -2.965", "H -0.909 -1.932 0.169", "H 2.355 0.459 0.783", "H 0.705 1.036 -2.542", "H -0.938 1.973 -0.001", "H -1.588 -0.724 2.228", "H -2.149 0.260 1.186", "H 2.363 -1.803 0.754", "H 0.964 -0.471 0.187", "H -0.308 -2.895 2.551", "H 0.525 -1.774 1.769"], "saddle 3": ["O -1.656 -0.458 -0.733", "B -0.367 -0.422 -1.518", "O -0.549 0.264 -2.796", "O 0.147 -1.743 -1.816", "O 0.568 0.361 -0.639", "Si 0.236 2.376 0.151", "O 0.965 1.838 1.515", "O 1.156 2.805 -1.167", "O -1.376 2.111 -0.060", "F 0.063 3.953 0.661", "O 0.847 -3.085 0.570", "O 1.301 -0.746 1.682", "O -1.390 -0.938 2.017", "H -2.375 -0.837 -1.257", "H -1.016 1.102 -2.680", "H 0.346 -2.247 -1.000", "H 1.116 0.843 1.631", "H 1.432 2.030 -1.677", "H -1.634 1.183 -0.288", "H 0.052 -3.434 1.000", "H 1.027 -2.204 1.036", "H 2.146 -0.865 2.138", "H 0.929 -0.182 0.108", "H -1.566 -0.814 1.058", "H -0.403 -0.891 2.063"], "the products' complex": ["O -2.278 0.771 0.005", "B -1.786 -0.061 -1.120", "O -0.835 0.828 -1.824", "O -2.873 -0.534 -1.985", "O -1.078 -1.274 -0.630", "Si 1.009 1.857 1.145", "O -0.567 2.234 1.430", "O 1.568 0.623 1.960", "O 1.265 1.785 -0.479", "F 1.795 3.220 1.591", "O 1.529 -1.760 -1.448", "O -0.248 -1.389 2.042", "O 3.171 -0.995 0.681", "H -2.841 0.244 0.589", "H -0.508 0.392 -2.623", "H -3.420 0.210 -2.274", "H -1.234 1.684 0.928", "H 0.422 -0.653 2.062", "H 0.504 1.420 -1.014", "H 0.609 -1.565 -1.156", "H 2.099 -1.498 -0.689", "H -0.577 -1.369 1.115", "H -1.613 -2.066 -0.780", "H 3.318 -1.742 1.278", "H 2.571 -0.361 1.196"], "saddle 4": ["O -2.146 0.374 -0.204", "B -1.128 -0.427 -0.906", "O -0.977 0.039 -2.297", "O -1.493 -1.844 -0.792", "O 0.226 -0.186 -0.317", "Si 1.100 1.822 -0.247", "O -0.375 2.369 0.245", "O 2.092 1.146 0.879", "O 1.292 1.589 -1.876", "F 1.873 3.300 -0.237", "O 2.107 -1.766 -1.519", "O 0.714 -0.716 2.147", "O -1.876 -0.517 2.474", "H -2.214 0.057 0.723", "H -1.831 0.206 -2.716", "H -0.811 -2.396 -1.200", "H -1.115 1.717 0.132", "H 1.693 0.388 1.409", "H 0.600 0.993 -2.239", "H 1.430 -1.178 -1.097", "H 2.324 -2.412 -0.831", "H 1.084 -1.595 2.310", "H 0.318 -0.538 0.631", "H -0.866 -0.612 2.406", "H -2.021 0.189 3.121"]}, "run_times": ["search by a learned potential (OrbMol-v2) plus a model of solvation (25 atoms): 671 s on 32 vCPUs (AMD EPYC).", "convergence of saddles, with the descents to their ends, by B3LYP-D4 in C-PCM water, in PySCF, 7 runs (25 atoms): 242 to 718 s each on 8 vCPUs (AMD EPYC, Intel Xeon).", "relaxation of the lowest candidates by B3LYP-D4 in C-PCM water, in PySCF, 5 runs (25 atoms): 75 to 516 s each on 8 vCPUs (AMD EPYC, Intel Xeon).", "vibrations by B3LYP-D4 in C-PCM water, in PySCF, 9 runs (15 to 25 atoms): 179 to 1,037 s each on 16 vCPUs (AMD EPYC, Intel Xeon).", "search by a learned potential (OrbMol-v2) plus a model of solvation, 2 runs (10 to 15 atoms): 170 s each on 16 vCPUs (AMD EPYC, Intel Xeon).", "relaxation of the lowest candidates by B3LYP-D4 in C-PCM water, in PySCF, 5 runs (2 to 15 atoms): 12 to 198 s each on 4 vCPUs (AMD EPYC, Intel Xeon).", "vibrations by B3LYP-D4 in C-PCM water, in PySCF, 4 runs (2 to 10 atoms): 7 to 102 s each on 4 vCPUs (AMD EPYC, Intel Xeon).", "search by a learned potential (OrbMol-v2) plus a model of solvation, 3 runs (2 to 9 atoms): 11 to 204 s each on 4 vCPUs (AMD EPYC).", "def2-TZVPD single points in PySCF, in four functionals in SMD water, and in ωB97M-V also in C-PCM and a vacuum, 13 runs (2 to 25 atoms): 11 to 982 s each on 4 vCPUs (AMD EPYC, Intel Xeon)."]}